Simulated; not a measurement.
{"formula": "YMgGa3", "space_group": "Cmcm", "property": "electric field gradients and quadrupole couplings", "method": {"name": "r²SCAN", "program": "dft", "known_error": "In our tests on 74 crystals, 83 quadrupole couplings of various elements lay typically 10% from the measured ones, and within 25% four times in five, though small ones can be far off."}, "notes": ["The gradients are for atoms at rest. Vzz is the tensor's principal value of largest size. A coupling is the size of eQVzz/h, for the isotope's tabulated quadrupole moment Q (Stone, IAEA, INDC(NDS)-0833, 2021). A site's number counts its element's sites in the structure's order."], "caution": "Some of these results are doubtful; see the notes after them.", "values": {"sites": {"Y": {"Vzz_1e21_V_per_m2": -1.65, "asymmetry": 0.1}, "Mg": {"Vzz_1e21_V_per_m2": -1.32, "asymmetry": 0.21, "isotope": "25Mg", "quadrupole_coupling_size_MHz": 6.37, "highest_NQR_line_MHz": 1.9}, "Ga1": {"Vzz_1e21_V_per_m2": -1.81, "asymmetry": 0.01, "Vzz_axis": "along c", "isotope": "69Ga", "quadrupole_coupling_size_MHz": 7.47, "highest_NQR_line_MHz": 3.73}, "Ga2": {"Vzz_1e21_V_per_m2": -0.94, "asymmetry": 0.99, "isotope": "69Ga", "quadrupole_coupling_size_MHz": 3.89, "highest_NQR_line_MHz": 2.24}, "Ga3": {"Vzz_1e21_V_per_m2": 5.48, "asymmetry": 0.77, "Vzz_axis": "along a", "isotope": "69Ga", "quadrupole_coupling_size_MHz": 22.7, "highest_NQR_line_MHz": 12.4}}}, "structure": {"cell": {"a": 4.124, "b": 24.029, "c": 4.144}, "sites": [["Y", "4c", 0, 0.0761, 0.25], ["Mg", "4c", 0, 0.7942, 0.25], ["Ga", "4c", 0, 0.3744, 0.25], ["Ga", "4c", 0, 0.475, 0.25], ["Ga", "4c", 0, 0.6815, 0.25]], "relaxed_in": "r²SCAN", "starting_structure": "a calculated one from the Alexandria database"}, "ground_state": {"method": "r²SCAN", "program": "dft", "energy_above_hull_meV_per_atom": 6, "magnetic_order": "none"}, "notes_on_the_results": {"notes": ["By Löwdin's projections, Ga1's p orbital along the axis of Vzz holds 0.82 electrons, and the two across it 0.90 each on average; Ga2's p orbital along the axis of Vzz holds 0.79 electrons, and the two across it 0.83 each on average; Ga3's p orbital along the axis of Vzz holds 0.94 electrons, and the two across it 0.97 each on average. These counts move charge from anions to cations, so they compare only between sites with like neighbours, and to about 0.03 electron. In our tests an imbalance of under 0.2 electron followed the gradient poorly.", "At Y and Mg, a coarser mesh of k-points may change the gradient by up to a quarter, or by 0.04 × 10²¹ V/m² where it is small.", "Where the asymmetry is near 1, Vzz's sign and axis say little."]}, "run_times": {"this_property": ["r²SCAN single point with electric field gradients, 2 runs (10 atoms): 17 s (960 k-points) and 28 s (1,920 k-points) on 16 vCPUs (AMD EPYC).", "r²SCAN single point (10 atoms, 480 k-points): 44 s on 4 vCPUs (AMD EPYC).", "Together these used 15 vCPU-minutes."]}}